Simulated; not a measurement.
{"formula": "PrMn7O12", "space_group": "R-3", "property": "band gap", "method": {"name": "HSE06, without phonons or spin–orbit coupling", "program": "our DFT code", "known_error": "In our tests HSE06 and r²SCAN disagreed on which magnets are half-metals, as on Co₂MnSi and Co₂FeSi, and we have no test of one spin's gap against measurement."}, "notes": ["HSE06 exaggerates a metal's splitting of the spins, and can make a half-metal of one that really has no such gap, or no moments.", "The calculation keeps the crystal's symmetry, so it could miss a gap that needs orbitals or charges to order, or atoms to pair.", "The remaining notes are on the crystal's structure and ground state.", "Pr is calculated as trivalent, with its 4f electrons held in the core, so their moment and levels are left out. Its PAW file is pslibrary's, regenerated with an added f projector that was set by agreement with VASP.", "r²SCAN+U can choose the wrong magnetic order, or give one to a crystal that really has none."], "caution": "The crystal's structure or ground state is in some doubt; see the notes after the results.", "values": {"band_gap_eV": 0.0, "gap_of_one_spin_eV": 4.92, "sizes_of_the_largest_moments_within_atomic_spheres_μB": {"Mn": 3.57}}, "structure": {"cell": {"a": 10.593, "c": 6.457}, "sites": [["Pr", "3a", 0, 0, 0], ["Mn", "3b", 0, 0, 0.5], ["Mn", "9d", 0.5, 0, 0.5], ["Mn", "9e", 0.5, 0, 0], ["O", "18f", 0.0105, 0.1558, 0.6751], ["O", "18f", 0.0468, 0.2661, 0.0854]], "relaxed_in": "r²SCAN+U (U = 1.7 eV on Mn)", "starting_structure": "a calculated one from the Materials Project"}, "ground_state": {"method": "r²SCAN+U", "program": "our DFT code", "energy_above_hull_meV_per_atom": 12, "band_gap_eV": 0.0, "magnetic_order_without_4f_moments": "ferromagnetic", "kind_of_order_is_decided_in_this_method": false}, "notes_on_the_results": {"notes": ["It is a half-metal in HSE06: the minority spin has a gap of 4.92 eV, with the Fermi level about 3.0 eV above the gap's lower edge.", "In r²SCAN+U it is a half-metal too.", "The remaining notes are on the crystal's structure and ground state.", "The Mn ions lie on a symmetry axis and, by a rough count from the net moment, may have their d level partly filled, and no run started from a Jahn–Teller distortion that alternates from ion to ion. So r²SCAN+U could have missed a gap that needs such a distortion, or an order of the orbitals or charges.", "The crystal comes out as a metal with its U, which suits insulators: a U favours moments, and an order of charges or orbitals that would open a gap can be missed."]}, "run_times": {"this_property": ["Our DFT code, HSE06 single point with band energies, 2 runs (20 atoms, 80 k-points, bands at 7 k-points, spin-polarised): 8.7 to 9.5 min each on 16 vCPUs (AMD EPYC).", "Our DFT code, PBEsol+U single point, 6 runs (20 atoms, 3×3×3 k-mesh, spin-polarised): 10 to 28 s each on 4 vCPUs (AMD EPYC), summing to 2.2 min.", "Our DFT code, PBEsol+U search for the lowest filling of the orbitals (20 atoms, 3×3×3 k-mesh, spin-polarised, light settings): 3.2 min on 4 vCPUs (AMD EPYC).", "Together these used 5.2 vCPU-hours."]}}